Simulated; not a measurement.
{"formula": "CoO2H", "space_group": "R-3m", "property": "electronic permittivity and Born charges", "method": {"name": "HSE06 perturbation theory, with the ions held, on the structure from r²SCAN+U (U = 2.3 eV on Co)", "program": "dft", "known_error": "In our tests of HSE06 on 19 crystals without moments, the electronic permittivity was typically 2% from the measured one, and at worst 35% too low, but no tested crystal was molecular or hydrogen-bonded."}, "notes": ["The indices and the reflectance, at normal incidence, hold well below the gap and above the vibrations, and the polarisability is by Clausius and Mossotti's relation. A single permittivity is a mean over directions, and the single index and the reflectance follow from the mean electronic permittivity. The principal indices are listed lowest first, and the birefringence is their spread.", "Tensors have x along a and y in the plane of a and b, and a Born tensor is that of the atom at its site's listed position, with a row for each direction of the field.", "The remaining notes are on the crystal's structure and ground state.", "A real form can lie above another if it is made at high pressure or temperature. DFT can also misrank two forms, as r²SCAN puts rutile above anatase, and hcp Co above bcc.", "In a compound of low-spin Fe, Co or Ni without moments, the gap in r²SCAN+U can be too wide as well as too narrow."], "caution": "Some of these results are doubtful; see the notes after them.", "structure": {"cell": {"a": 2.849, "c": 12.951}, "sites": [["Co", "3a", 0, 0, 0], ["O", "6c", 0, 0, 0.4074], ["H", "3b", 0, 0, 0.5]], "relaxed_in": "r²SCAN+U (U = 2.3 eV on Co)", "starting_structure": "a calculated one from the Materials Project"}, "values": {"electronic_permittivity": 4.89, "refractive_index": 2.21, "principal_refractive_indices": [2.059, 2.285, 2.285], "birefringence": 0.226, "reflectance_below_the_gap": 0.142, "electronic_polarisability_Å3_per_formula_unit": 4.09, "electronic_permittivity_tensor": [[5.22, 0, 0], [0, 5.22, 0], [0, 0, 4.24]], "born_charges_e": [{"site": "Co", "mean": 2.35, "tensor": [[3.0, 0, 0], [0, 3.0, 0], [0, 0, 1.04]]}, {"site": "O", "mean": -1.75, "tensor": [[-1.52, 0, 0], [0, -1.52, 0], [0, 0, -2.22]]}, {"site": "H", "mean": 1.15, "tensor": [[0.03, 0, 0], [0, 0.03, 0], [0, 0, 3.39]]}]}, "ground_state": {"method": "r²SCAN+U", "program": "dft", "energy_above_hull_meV_per_atom": 8, "magnetic_order": "none"}, "notes_on_the_results": {"notes": ["The structure's stability wasn't tested in HSE06. In r²SCAN+U a vibration at Γ is imaginary, at 782i cm⁻¹.", "The remaining notes are on the crystal's structure and ground state.", "The crystal lies 8 meV per atom above another structure of this formula, one from our own calculations in space group P2_1/m."]}, "run_times": {"this_property": ["HSE06 single point (4 atoms, 196 k-points): 5 s on 16 vCPUs (AMD EPYC).", "HSE06 DFPT permittivity and Born charges with their ground state (4 atoms, 196 k-points, further k-points of its own for the field's response): 14 s on 16 vCPUs (AMD EPYC).", "Together these used 5.1 vCPU-minutes."]}}